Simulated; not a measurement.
{"formula": "Ta6VMn5", "space_group": "Cmmm", "property": "magnetic ordering temperature, exchange couplings and magnons", "method": {"name": "r²SCAN linear response, with a classical Monte Carlo", "program": "The DFT code and UppASD 6.0.2"}, "notes": ["The spins are turned slightly, with all the electrons free to relax, and the energy is mapped on E = −Σ J e·e over pairs of unit vectors, so a positive J favours parallel spins.", "The Curie–Weiss temperature is much rougher than an ordering temperature, and can have the wrong sign where couplings compete.", "A coupling's neighbours are the number of such pairs that an atom of its first site has, on average.", "An element's sites are numbered as they come in the structure.", "The values leave out spin–orbit coupling.", "The remaining notes are on the crystal's structure and ground state.", "r²SCAN can give a metal moments that are too large, or that the real one lacks, and can choose the wrong order."], "caution": "Some of these results are doubtful; see the notes after them.", "structure": {"cell": {"a": 4.329, "b": 12.991, "c": 6.139}, "sites": [["Ta", "4k", 0, 0, 0.2534], ["Ta", "8n", 0, 0.3316, 0.252], ["V", "2b", 0.5, 0, 0], ["Mn", "2c", 0.5, 0, 0.5], ["Mn", "4i", 0, 0.1663, 0], ["Mn", "4j", 0, 0.1675, 0.5]], "relaxed_in": "r²SCAN", "starting_structure": "a calculated one from the Alexandria database"}, "values": {"curie_temperature_K": 162, "mean_field_temperature_K": 234, "curie_weiss_temperature_K": 231, "model_keeps_the_order": true, "magnon_bandwidth_meV": 206, "mean_spins_with_what_they_induce_μB": {"V": 1.31, "Mn1": 0.24, "Mn2": 0.29}, "chief_couplings": [{"pair": "V–Mn2", "distance_Å": 3.06, "neighbours": 4, "J_meV": 5.9}, {"pair": "V–Mn2", "distance_Å": 4.34, "neighbours": 2, "J_meV": 1.3}, {"pair": "V–Mn2", "distance_Å": 6.13, "neighbours": 4, "J_meV": 1.4}, {"pair": "Mn2–Mn2", "distance_Å": 3.07, "neighbours": 2, "J_meV": 0.9}, {"pair": "V–Mn1", "distance_Å": 3.07, "neighbours": 2, "J_meV": 3.1}, {"pair": "V–Mn1", "distance_Å": 5.31, "neighbours": 4, "J_meV": 1.3}, {"pair": "V–V", "distance_Å": 4.33, "neighbours": 2, "J_meV": 12.2}, {"pair": "V–V", "distance_Å": 6.14, "neighbours": 2, "J_meV": 4.3}]}, "ground_state": {"method": "r²SCAN", "program": "dft", "energy_above_hull_meV_per_atom": 42, "magnetic_order": "ferromagnetic"}, "notes_on_the_results": {"notes": ["In this calculation it is a metal. The moment on Mn3 (0.12 μB) counts as induced, and not as a spin. Induced moments are by Hirshfeld's partitioning. The spins of Mn1 and Mn2 are given the atoms' own moments, by Hirshfeld's partitioning, since the DFT code's figure for the moment that turns with each is much smaller, or of the other sign. The magnons depend on that choice, and are rough.", "All of one atom's couplings add up to: V +95.4, Mn1 +14.2, Mn2 +20.5 meV. The model fades them out between 12 and 24 Å, and each sum is of the faded ones, though the chief couplings are given whole. Couplings that aren't listed change these sums markedly.", "In the model this order is stable against every small turn, so no spiral, canting or other order lies lower.", "Near its ordering temperature its more weakly coupled spins have lost most of their order, which loosens the ties among the rest. So that temperature is from a second Monte Carlo, on a larger sample that is shaped for the stiffness left there. It is only an estimate, and may be the temperature at which the order spreads across one of that sample's layers. Pairs with the small moments of Mn1 and Mn2 carry 65% of the couplings. Such moments change their size as they turn, which the model leaves out, so the temperatures are rough.", "The magnons are from linear spin-wave theory without anisotropy, and the stiffness D of ħω = Dq² is 536 meV Å², the geometric mean of three principal values that run from 320 to 730. That is an exchange stiffness A of 2.0 pJ/m. The stiffness is for the crystal's own net moment, which is 0.75 times the sum of the model's spins. But the long waves depend too much on distant couplings for that to be given as a value. The higher magnons would be broadened by the electrons' spin flips.", "The response is on a k-mesh of 576 points, with a smearing of 0.1 eV.", "A metal's distant couplings converge slowly. In our test on 142 metals of up to 16 atoms, by the force theorem, a k-mesh 1.5 times as fine, with the couplings faded out by 36 Å, changed the mean-field temperature by a median 1%. It changed those stiffnesses and magnon speeds that we would give as values by a median 3%, and one in ten by over 14%, and it reversed the order's stability against small turns in 9 of the metals."]}, "run_times": {"this_property": ["r²SCAN single point (12 atoms, 120 k-points, spin-polarised, light settings): 14 s on 4 vCPUs (AMD EPYC).", "r²SCAN single point with exchange couplings (12 atoms, 576 k-points, spin-polarised): 18 min on 16 vCPUs (Intel Xeon).", "UppASD, classical Heisenberg Monte Carlo temperature scan with the model's ground state and spin waves (4 spins and 2,672 couplings per cell, supercells of some thousands of spins): 6.5 min on 2 vCPUs (AMD EPYC).", "UppASD, classical Heisenberg Monte Carlo temperature scan on a larger sample (a supercell of some tens of thousands of spins): 35 min on 4 vCPUs (Intel Xeon).", "Together these used 7.5 vCPU-hours."]}}